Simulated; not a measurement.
{"formula": "CaLa2B10O19", "space_group": "C2", "property": "large polarons", "method": {"name": "r²SCAN, by Fröhlich's model and Feynman's solution of it, from the band masses, the Born charges and the vibrations at Γ", "program": "dft", "known_error": "In our tests on six simple semiconductors and halides, the electrons' coupling lay within 20% of the value that follows from measurements in five (listed by Devreese, arXiv:cond-mat/0004497) and was half of it in CuCl (whose measured phonon we took from memory), and holes, edges of d or f bands and compounds of Pb, Bi or Po weren't tested."}, "notes": ["Masses are in electron masses, at the polar phonons' energy from each band edge, and α is the Fröhlich coupling. The model leaves out short-range forces, which can trap a carrier whatever its α.", "Here k is in the reciprocal vectors of the cell that is given.", "The remaining notes are on the crystal's structure and ground state.", "The gap in r²SCAN is typically 20 to 30% too narrow, by our tests."], "structure": {"cell": {"a": 11.046, "b": 6.572, "c": 9.118, "beta": 91.44}, "sites": [["Ca", "2a", 0, -0.0035, 0], ["La", "4c", 0.1625, 0.184, 0.6417], ["B", "4c", 0.0384, 0.5083, 0.3383], ["B", "4c", 0.0663, 0.877, 0.3735], ["B", "4c", 0.1151, 0.7452, 0.7706], ["B", "4c", 0.1726, 0.1973, 0.2916], ["B", "4c", 0.2325, 0.2059, 0.0285], ["O", "2b", 0, 0.9503, 0.5], ["O", "4c", 0.0164, 0.8937, 0.7539], ["O", "4c", 0.0708, 0.3088, 0.366], ["O", "4c", 0.0728, 0.5389, 0.7231], ["O", "4c", 0.1104, 0.6629, 0.3872], ["O", "4c", 0.1451, 0.1838, 0.1354], ["O", "4c", 0.1488, 0.7398, 0.9273], ["O", "4c", 0.1772, 0.997, 0.363], ["O", "4c", 0.1943, 0.1853, 0.8886], ["O", "4c", 0.2164, 0.8092, 0.6809]], "relaxed_in": "r²SCAN", "starting_structure": "a measured one from the Crystallography Open Database"}, "values": {"electron_frohlich_coupling": null, "electron_polaron_binding_meV": null, "electron_polaron_mass_m_e": null, "hole_frohlich_coupling": null, "hole_polaron_binding_meV": null, "hole_polaron_mass_m_e": null, "mean_longitudinal_polar_phonon_meV": 69}, "ground_state": {"method": "r²SCAN", "program": "dft", "energy_above_hull_meV_per_atom": 0, "magnetic_order": "none"}, "notes_on_the_results": {"notes": ["ε∞ is 2.96 and ε₀ is 8.46, and 1/ε∞ − 1/ε₀, as a mean over directions, is 0.220. The longitudinal polar modes that screen most lie between 24 and 182 meV. One mean stands for them only roughly.", "Electrons, at the zone-boundary point k = (1, 0, 0): their bands are flat in some direction, so they have no mass, and the model doesn't apply.", "Holes, at Γ: the conductivity mass is 13, and α uses ⟨√m⟩² = 16. Summed over the polar modes, α is 13.46, and with a mean phonon of 69 meV the length √(ħ/2mω) is 1.9 Å. The polaron is bound by 1520 meV, and its mass is 6700. The polaron's binding and mass are unsure, since so strongly coupled a carrier may well trap itself and hop, which a large polaron's model doesn't describe. None of these numbers for the holes counts as a value, since their band is so far from a parabola that the fitted conductivity mass may be far too light, and since in r²SCAN another valley at a point near k = (0.2, 0, 0.37), or a flat stretch of the band, lies within 0.05 eV of their edge, and the model leaves that out."]}, "run_times": {"this_property": ["r²SCAN DFPT Γ-point phonons, permittivity and Born charges with their ground state (32 atoms, 36 k-points, further k-points of its own for the field's response): 85 s on 16 vCPUs (AMD EPYC).", "r²SCAN single point with band energies, 7 runs (32 atoms, 36 k-points): from 11 s (bands at 15 k-points) to 32 s (bands at 105 k-points) on 16 vCPUs (AMD EPYC), summing to 2.2 min.", "Together these used 58 vCPU-minutes."]}}